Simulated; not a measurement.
{"formula": "CoPSe", "space_group": "Pbca", "property": "point defect", "of": {"defect": "Se vacancy"}, "method": {"name": "HSE06 supercell at one k-point, with the atoms held where r²SCAN left them after a search in PBEsol, and corrected for its size", "program": "VASP 6.6.1, with our DFT code for the band gap and the permittivities, and pydefect 0.10.1 for the correction", "known_error": "Seven anion vacancies' levels were 0.5 eV from measured ones on average."}, "notes": ["Charges from +2 to −4 were calculated, in a supercell of 96 atoms whose images lie 11.3 Å apart. There, at one mean-value k-point, away from Γ, VASP relaxed 23 defect structures with PBEsol, and then, with r²SCAN, the best at each charge that the defect held. A relaxation stops, often at its first step in the second functional, once it is predicted to gain under 4 meV more in the first or 8 meV in the second, and that gain is counted. One that runs out of steps may have up to 50 meV left. The size correction (after Kumagai and Oba) uses a static permittivity of 22 to 23 by axis.", "Each charge's spin was chosen at a k-point that splits degenerate levels, and in PBEsol unless another came close there, so a higher one may be the true one.", "HSE06 may make the gap of a non-magnetic compound of Co far too wide, as it does pyrite's by over 1 eV, so levels may lie nearer one edge or both than is given."], "caution": "Some of these results are doubtful; see the notes after them.", "structure": {"cell": {"a": 5.577, "b": 5.659, "c": 11.191}, "sites": [["Co", "8c", 0.0135, 0.1787, 0.1198], ["P", "8c", 0.1264, 0.6807, 0.5648], ["Se", "8c", 0.1184, 0.0703, 0.3237]], "relaxed_in": "r²SCAN", "starting_structure": "a calculated one from the Materials Project"}, "values": {"host_band_gap_eV": 1.47}, "ground_state": {"method": "r²SCAN", "program": "our DFT code", "energy_above_hull_meV_per_atom": 0, "magnetic_order": "none"}, "notes_on_the_results": {"notes": ["VASP then ran HSE06 on five of the defect's structures and on the perfect cell, with the atoms held. Those are the states that were stable in r²SCAN or might become so, and the hybrid hasn't tested any other charge. The valence-band top is the perfect cell's highest level, moved by r²SCAN's step from its k-point to the true top, and the gap of 1.5 eV is HSE06's by our DFT code.", "The study in r²SCAN has these doubts. A separate search, for the crystal's doping limits, found this defect lower, with a formation energy at the valence-band top of 4.25 eV at a charge of −1. So which charges are stable isn't settled, nor is any level or energy that this undercuts. The hybrid ran only on its structures, so a level beside a charge of −1 isn't settled here either.", "A charge of −1 or −3 isn't counted, since its last carriers may belong to the host, and stay near the defect only in so small a cell. But it may be a real state of the defect.", "As the Fermi level rises through the gap, the defect's charge seems to go from +2 to +1, then 0, then −1, then −3. (+2/+1) isn't settled, and came out 0.35 eV above the valence-band top and 1.12 eV below the conduction-band bottom. (+1/0) isn't settled, and came out 0.53 eV above the valence-band top and 0.94 eV below the conduction-band bottom. (0/−1) isn't settled, and came out 0.98 eV above the valence-band top and 0.49 eV below the conduction-band bottom. (−1/−3) isn't settled: at a charge of −2, a further hole may well be held like the one before it, but this method can't show by how much. Whatever that state's energy, the charges −1 and −3 cross 1.22 eV above the valence-band top and 0.25 eV below the conduction-band bottom. The charge of −1 may not be stable at all, since the state at a charge of −2 may lie lower.", "Counting from the valence-band top, the study from r²SCAN's energies, in the same gap, has (+2/+1) at 0.51 eV; (+1/0) at 0.64 eV. Not all of that study's levels are settled.", "At a charge of 0, its nearest P (at first 2.33 Å away) moves about 0.3 Å inwards, and its 3 nearest Co (at first 2.37 to 2.43 Å away) move about 0.05 Å outwards. At a charge of −1, with three unpaired electrons and 51% of the atoms' spin on three Co, its nearest P (at first 2.33 Å away) moves by under 0.05 Å on average, and its 3 nearest Co (at first 2.37 to 2.43 Å away) move about 0.1 Å outwards. At a charge of +1, with one unpaired electron and 57% of the atoms' spin on one Co, its nearest P (at first 2.33 Å away) moves about 0.2 Å outwards, and its 3 nearest Co (at first 2.37 to 2.43 Å away) move about 0.1 Å outwards. At a charge of +2, its nearest P (at first 2.33 Å away) moves about 0.2 Å outwards, and its 3 nearest Co (at first 2.37 to 2.43 Å away) move about 0.1 Å outwards. At a charge of −3, with three unpaired electrons and 52% of the atoms' spin on three Co, its nearest P (at first 2.33 Å away) moves about 0.25 Å inwards, and its 3 nearest Co (at first 2.37 to 2.43 Å away) move about 0.1 Å outwards.", "At a charge of +1, HSE06 leaves a force of 0.7 eV/Å, net of any in the perfect cell, on an atom, so that state might gain up to some tenths of an eV by relaxing.", "In r²SCAN another spin lay about as low at a charge of 0. The hybrid wasn't run with that spin, so such a charge may be more stable than it seems here.", "The remaining notes are on the crystal's structure and ground state.", "At its size, the gap in r²SCAN is typically 20 to 40% too narrow, by our tests, and can be under half the real one."]}, "run_times": {"this_property": ["Our DFT code, r²SCAN single point (24 atoms, 24 k-points): 16 s on 4 vCPUs (Intel Xeon).", "Our DFT code, HSE06 single point with band energies (24 atoms, 75 k-points, bands at 6 k-points): 9.3 min on 32 vCPUs (Intel Xeon).", "Our DFT code, r²SCAN single point with band energies (24 atoms, 64 k-points, bands at 4 k-points): 47 s on 4 vCPUs (Intel Xeon).", "Our DFT code, r²SCAN DFPT Γ-point phonons, permittivity and Born charges with their ground state (24 atoms, 64 k-points, further k-points of its own for the field's response): 4.0 min on 16 vCPUs (Intel Xeon).", "pydefect, finite-size charge corrections, 31 runs: 1 to 4 s each on 4 vCPUs, summing to 71 s.", "Its runs, timed or not, include those on the perfect crystal, and the semilocal search for the defect's structures."]}}